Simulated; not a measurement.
{"material": "amorphous SiO₂/largely crystalline HfO₂ with an oxide layer of Ca", "family": "dipole layers between amorphous silica and largely crystalline hafnia", "design": {"dopant": "Ca", "codopant": null, "share": 50}, "added_cations_1e14_per_cm2": {"Ca": 7.26}, "method": "Learned potentials made this structure. NEP89 quenched the two films, and PET-MAD relaxed them, and then, with every mass set to 25 u, melted the middle of the stack at 5000 K, held it at 3200 K for 4.5 ps, cooled it to 1400 K in 9 ps and then to 100 K, and relaxed it. r²SCAN at 500 eV (PAW, Γ point, dipole correction) then relaxed it for up to 12 steps, towards 0.12 eV/Å. Atoms tagged 0 stayed where the potentials put them, and those tagged 2 moved as one body. The undoped stacks' and crystalline oxides' values were calculated beforehand in the DFT code, with the same PAW files. A threshold shift is the vacuum step of a blank, which is the same stack with a layer of HfO₂, less this stack's.", "check_against_measurements": "This method missed its check: for six elements, differences between mean shifts were 0.32 V off, where 0.25 was allowed and predicting no change gives 0.44. That supports a large change's direction, and not its size. The other quantities are unchecked. No measured shift was compared for Ca.", "limits": "There is no silicon channel, gate metal or fixed charge, and the layer was put at the interface by hand. The potentials have no explicit long-range electrostatics. PET-MAD's energies favour large dipoles more than r²SCAN's do, so it probably exaggerates differences between layers. The slab's free faces can set its gap. The melt's height is fixed by an assumed volume for each oxide, which the added thickness mostly repeats.", "note": "This is one small glass. Its step scatters from glass to glass by 0.6 to 1.2 V, depending on the layer, so only the mean of many is a prediction. A state's shares are as the DFT code divides it among the atoms, and another division would give other shares.", "zero_of_the_shifts": "The blank only adds HfO₂ to HfO₂, which should shift nothing, yet its vacuum step lies 0.26 ± 0.05 V from that of the stack with no layer, for an unknown cause. So the zero of these shifts is unsure by about that much, and those from the blank were mostly more negative than the measured ones.", "threshold_shift_of_all_cells_V": {"mean": -0.842, "standard_error": 0.079, "cells": 128, "mean_from_the_stack_with_no_layer": -0.578}, "r2SCAN": {"vacuum_step_hafnia_less_silica_eV": -1.537, "slab_gap_eV": 3.818, "highest_filled_state_shares": {"O": 0.93, "Si": 0.05, "Hf": 0.0, "Ca": 0.01}, "lowest_empty_state_shares": {"O": 0.4, "Si": 0.0, "Hf": 0.59, "Ca": 0.01}, "threshold_shift_V": -0.143, "largest_force_left_eV_per_angstrom": 0.098, "dopants": {"Ca": {"effective_coordination_number": 4.17, "oxygen_bond_angstrom": 2.309, "share_of_its_oxygens_on_Si": 0.63, "share_of_its_oxygens_on_Hf": 0.48}}, "Si_O_Si_bridges": 41, "oxygens_on_one_Si": 14, "O_O_bonds": 0}, "structure_from_the_learned_potentials": {"cell_angstrom": [10.5, 10.5, 29.0], "elements": "O O Si O O Si O Si Si O O O Si O O O O O O O O O O Si O O O O O Si Si O Si Si O O O O Si O O O O Si Si O Si Si Si O O Si Si O Si O O O Si O O O Si O Si O O Si O O O Si O O Hf O O O Hf O Hf O O O O O O Hf O O Hf O O O O O Hf O Hf O Hf O Hf O Hf Hf O Hf Hf Hf O Hf O O Hf O O Hf O Hf O Hf O O O O O O O O Hf Hf O Hf O O O O Hf O Hf O O O Ca O Ca Ca O O Ca Ca O Ca O Ca Ca O O O", "tags": "1011100100000111101111000110011001011110001000101000001011010010000110101212212112111221121111211222112222122221212121221122122111121112222112121111111111111111", "positions_angstrom": [[7.037, 7.21, 11.592], [4.267, 9.809, 8.935], [3.072, 3.489, 14.758], [0.887, 2.307, 17.846], [3.208, 9.244, 12.812], [1.011, 0.326, 6.888], [6.202, 9.382, 7.015], [9.408, 9.832, 12.406], [4.406, 6.244, 7.356], [1.91, 1.123, 5.786], [3.037, 5.492, 7.747], [6.726, 3.792, 5.327], [10.164, 8.204, 6.775], [0.421, 4.474, 11.645], [8.448, 3.346, 11.665], [1.833, 2.53, 15.294], [10.224, 1.059, 16.108], [7.624, 4.59, 7.745], [0.468, 9.294, 12.449], [9.526, 0.916, 12.552], [3.875, 2.73, 13.631], [2.699, 0.934, 10.485], [8.337, 10.475, 8.005], [10.288, 6.881, 9.316], [7.386, 8.302, 9.054], [1.818, 3.915, 9.486], [8.652, 9.434, 11.017], [5.408, 3.419, 7.609], [9.9, 5.67, 8.31], [4.19, 8.343, 13.815], [7.12, 9.218, 14.367], [10.489, 1.35, 7.593], [3.357, 1.663, 6.313], [1.566, 5.019, 10.685], [8.288, 2.269, 6.673], [2.191, 8.879, 10.449], [1.196, 6.439, 9.985], [2.979, 5.163, 11.525], [7.902, 8.034, 10.582], [9.252, 4.658, 5.823], [2.946, 2.609, 7.594], [0.332, 9.541, 6.162], [8.52, 9.051, 13.539], [2.288, 4.052, 7.922], [7.985, 3.82, 6.355], [8.599, 2.178, 9.309], [7.501, 2.615, 10.588], [4.647, 9.438, 7.394], [2.744, 10.155, 9.526], [0.233, 6.815, 6.14], [1.908, 10.267, 8.112], [6.268, 4.406, 8.598], [8.918, 1.454, 7.911], [4.84, 5.424, 5.991], [2.856, 5.933, 12.942], [10.433, 8.205, 8.389], [1.727, 7.116, 12.688], [6.484, 3.778, 10.028], [7.622, 9.087, 7.668], [9.229, 6.996, 10.495], [4.16, 0.255, 6.541], [5.475, 5.844, 8.565], [0.508, 2.473, 16.232], [4.175, 7.852, 7.147], [10.364, 5.351, 6.778], [8.543, 8.26, 6.616], [1.026, 4.237, 6.921], [1.874, 8.637, 12.022], [4.174, 6.748, 13.387], [4.233, 2.712, 5.397], [6.572, 1.558, 11.347], [5.255, 3.833, 6.012], [10.396, 8.115, 15.7], [6.72, 0.796, 23.613], [7.242, 2.9, 19.529], [6.724, 4.295, 23.623], [1.469, 0.793, 23.613], [8.051, 0.97, 19.732], [2.765, 9.536, 23.244], [10.363, 9.495, 17.985], [6.54, 6.182, 19.432], [9.49, 2.543, 21.854], [5.483, 0.458, 20.084], [2.797, 0.714, 19.77], [8.438, 2.69, 17.855], [9.162, 7.795, 23.665], [6.768, 6.042, 21.661], [8.145, 4.433, 16.219], [5.668, 4.354, 20.012], [6.765, 9.545, 21.656], [9.942, 5.906, 19.2], [0.238, 0.792, 19.933], [9.27, 6.188, 17.307], [5.759, 2.552, 18.208], [6.77, 2.552, 21.659], [2.826, 8.029, 20.029], [4.696, 4.189, 17.892], [1.517, 6.039, 21.661], [2.767, 2.539, 23.247], [6.721, 7.796, 23.614], [7.014, 9.678, 19.415], [8.164, 4.845, 19.58], [8.017, 9.542, 23.24], [4.237, 9.538, 21.854], [0.103, 0.793, 22.14], [8.018, 2.541, 23.244], [5.583, 7.987, 20.072], [8.018, 6.042, 23.246], [2.766, 6.037, 23.249], [0.102, 7.792, 22.14], [3.91, 7.789, 23.671], [4.067, 9.618, 19.421], [3.915, 4.288, 23.673], [4.374, 6.189, 18.533], [5.351, 7.79, 22.143], [7.89, 7.732, 18.914], [4.24, 6.04, 21.86], [9.513, 0.956, 18.193], [1.469, 7.789, 23.616], [0.106, 4.293, 22.144], [0.379, 4.263, 20.04], [1.195, 9.382, 19.477], [9.162, 0.79, 23.665], [9.489, 9.543, 21.848], [7.129, 3.057, 15.368], [3.91, 0.784, 23.667], [1.52, 2.549, 21.66], [3.864, 3.943, 16.121], [8.623, 5.45, 14.613], [1.297, 6.106, 18.301], [2.633, 6.066, 19.652], [5.356, 4.292, 22.147], [3.08, 3.944, 19.193], [1.802, 2.441, 19.618], [0.06, 7.701, 20.049], [4.242, 2.542, 21.86], [1.516, 9.54, 21.657], [9.165, 4.29, 23.667], [5.351, 0.79, 22.141], [8.022, 10.152, 17.589], [8.921, 8.247, 16.957], [1.473, 4.292, 23.622], [2.568, 9.438, 17.987], [9.49, 6.042, 21.857], [7.736, 1.985, 13.473], [6.471, 5.325, 17.445], [6.557, 1.218, 16.57], [4.349, 1.403, 11.918], [5.728, 8.774, 13.629], [7.26, 8.277, 15.721], [0.044, 2.355, 11.123], [0.267, 5.949, 15.332], [10.164, 3.816, 16.011], [5.142, 7.682, 16.726], [5.491, 9.522, 17.987], [8.485, 5.582, 12.32], [1.481, 9.599, 16.025], [3.629, 8.519, 15.308], [6.916, 0.274, 14.653], [2.369, 4.941, 14.171]]}, "structure_after_r2SCAN": {"cell_angstrom": [10.5, 10.5, 29.0], "elements": "O O Si O O Si O Si Si O O O Si O O O O O O O O O O Si O O O O O Si Si O Si Si O O O O Si O O O O Si Si O Si Si Si O O Si Si O Si O O O Si O O O Si O Si O O Si O O O Si O O Hf O O O Hf O Hf O O O O O O Hf O O Hf O O O O O Hf O Hf O Hf O Hf O Hf Hf O Hf Hf Hf O Hf O O Hf O O Hf O Hf O Hf O O O O O O O O Hf Hf O Hf O O O O Hf O Hf O O O Ca O Ca Ca O O Ca Ca O Ca O Ca Ca O O O", "tags": "1011100100000111101111000110011001011110001000101000001011010010000110101212212112111221121111211222112222122221212121221122122111121112222112121111111111111111", "positions_angstrom": [[7.102, 7.449, 11.67], [4.267, 9.809, 8.935], [3.598, 3.724, 14.59], [1.4, 2.732, 17.599], [3.387, 9.428, 12.722], [1.011, 0.326, 6.888], [6.202, 9.382, 7.015], [9.613, 9.969, 12.22], [4.406, 6.244, 7.356], [1.91, 1.123, 5.786], [3.037, 5.492, 7.747], [6.726, 3.792, 5.327], [10.164, 8.204, 6.775], [0.628, 4.533, 11.716], [8.559, 3.506, 11.546], [2.363, 2.763, 15.111], [10.639, 1.522, 15.874], [7.624, 4.59, 7.745], [0.626, 9.362, 12.39], [9.776, 1.05, 12.271], [4.375, 2.958, 13.449], [2.748, 0.995, 10.446], [8.337, 10.475, 8.005], [10.288, 6.881, 9.316], [7.386, 8.302, 9.054], [1.826, 3.948, 9.488], [8.878, 9.473, 10.854], [5.408, 3.419, 7.609], [9.9, 5.67, 8.31], [4.407, 8.497, 13.67], [7.362, 9.502, 14.282], [10.489, 1.35, 7.593], [3.357, 1.663, 6.313], [1.673, 5.101, 10.674], [8.288, 2.269, 6.673], [2.285, 8.905, 10.405], [1.21, 6.486, 9.972], [3.162, 5.325, 11.338], [7.976, 8.123, 10.566], [9.252, 4.658, 5.823], [2.946, 2.609, 7.594], [0.332, 9.541, 6.162], [8.695, 9.321, 13.39], [2.288, 4.052, 7.922], [7.985, 3.82, 6.355], [8.599, 2.178, 9.309], [7.584, 2.678, 10.574], [4.647, 9.438, 7.394], [2.771, 10.204, 9.507], [0.233, 6.815, 6.14], [1.908, 10.267, 8.112], [6.268, 4.406, 8.598], [8.918, 1.454, 7.911], [4.84, 5.424, 5.991], [3.187, 6.098, 12.753], [10.433, 8.205, 8.389], [1.976, 7.233, 12.666], [6.468, 3.759, 10.024], [7.622, 9.087, 7.668], [9.204, 6.968, 10.469], [4.16, 0.255, 6.541], [5.475, 5.844, 8.565], [1.007, 2.886, 15.991], [4.175, 7.852, 7.147], [10.364, 5.351, 6.778], [8.543, 8.26, 6.616], [1.026, 4.237, 6.921], [2.046, 8.754, 11.988], [4.497, 6.98, 13.049], [4.233, 2.712, 5.397], [6.761, 1.578, 11.376], [5.255, 3.833, 6.012], [10.799, 8.57, 15.414], [7.308, 1.284, 23.367], [7.831, 3.384, 19.322], [7.311, 4.783, 23.377], [2.057, 1.282, 23.367], [8.607, 1.428, 19.498], [3.352, 10.024, 22.998], [10.912, 9.933, 17.728], [7.109, 6.65, 19.185], [10.078, 3.032, 21.608], [6.056, 0.941, 19.849], [3.348, 1.226, 19.519], [9.057, 3.198, 17.689], [9.75, 8.284, 23.419], [7.356, 6.53, 21.415], [8.683, 4.81, 16.05], [6.24, 4.832, 19.782], [7.353, 10.033, 21.41], [10.522, 6.392, 18.966], [0.796, 1.261, 19.692], [9.836, 6.634, 17.092], [6.348, 3.014, 18.024], [7.357, 3.04, 21.413], [3.396, 8.523, 19.769], [5.262, 4.616, 17.676], [2.105, 6.528, 21.415], [3.355, 3.027, 23.001], [7.309, 8.285, 23.368], [7.564, 10.134, 19.188], [8.739, 5.333, 19.366], [8.604, 10.03, 22.994], [4.825, 10.026, 21.608], [0.691, 1.281, 21.894], [8.605, 3.03, 22.998], [6.152, 8.473, 19.822], [8.605, 6.53, 23.0], [3.354, 6.525, 23.003], [0.69, 8.28, 21.894], [4.498, 8.278, 23.425], [4.607, 10.141, 19.188], [4.503, 4.776, 23.427], [4.951, 6.639, 18.296], [5.939, 8.278, 21.897], [8.47, 8.193, 18.713], [4.827, 6.528, 21.614], [10.047, 1.407, 17.966], [2.057, 8.277, 23.37], [0.694, 4.781, 21.898], [0.955, 4.729, 19.792], [1.749, 9.863, 19.217], [9.75, 1.278, 23.418], [10.076, 10.032, 21.602], [7.72, 3.382, 15.209], [4.498, 1.272, 23.421], [2.107, 3.037, 21.414], [4.427, 4.185, 15.928], [9.034, 5.887, 14.464], [1.888, 6.606, 18.092], [3.224, 6.552, 19.429], [5.944, 4.78, 21.901], [3.642, 4.412, 18.959], [2.331, 2.944, 19.36], [0.635, 8.19, 19.813], [4.83, 3.03, 21.614], [2.103, 10.028, 21.411], [9.753, 4.779, 23.421], [5.939, 1.278, 21.895], [8.551, 10.596, 17.361], [9.401, 8.674, 16.732], [2.06, 4.78, 23.376], [3.127, 9.942, 17.731], [10.078, 6.53, 21.611], [8.104, 2.147, 13.379], [7.036, 5.721, 17.229], [6.958, 1.578, 16.44], [4.54, 1.503, 11.808], [5.921, 9.028, 13.671], [7.632, 8.612, 15.637], [0.212, 2.506, 10.884], [0.7, 6.411, 14.942], [10.738, 4.267, 15.736], [5.502, 8.149, 16.555], [6.015, 10.031, 17.746], [8.47, 5.704, 12.318], [1.932, 9.981, 15.814], [3.791, 8.544, 15.149], [7.136, 0.552, 14.56], [2.854, 5.14, 14.029]]}, "run_times": ["melt and quench of 2 cells with the learned potential PET-MAD, 64 runs (160 atoms): 2,224 to 5,007 s each on 4 vCPUs (AMD EPYC, Intel Xeon).", "r²SCAN relaxation, 128 runs (160 atoms): 94 to 841 s each on 16 vCPUs (AMD EPYC, Intel Xeon).", "HSE06 single point, 4 runs (160 atoms): 440 to 697 s each on 16 vCPUs (AMD EPYC, Intel Xeon)."]}